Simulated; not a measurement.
{"formula": "Cu2O3", "space_group": "R-3c", "property": "surface energy and band edges", "of": {"face": "(0 1 -1 2)", "termination": "O, with Cu at 0.39 Å beneath it as cut"}, "method": {"name": "r²SCAN on a slab, with HSE06 for the band edges that are marked so", "program": "dft"}, "notes": ["The cut breaks 15.3 Cu–O (1.94 Å) bonds per nm², for the two new faces together.", "The slab is bare and stoichiometric. A learned potential (PET-OMat) chose its cut and starting positions, from which r²SCAN relaxed it, with its middle held.", "The remaining notes are on the crystal's structure and ground state.", "r²SCAN can choose the wrong magnetic order, or give one to a crystal that really has none."], "caution": "Some of these results are doubtful; see the notes after them.", "structure": {"cell": {"a": 4.915, "c": 13.437}, "sites": [["Cu", "12c", 0, 0, 0.1521], ["O", "18e", 0.3055, 0, 0.25]], "relaxed_in": "r²SCAN", "starting_structure": "a calculated one from the Alexandria database", "slab": {"atoms": 50, "thickness_A": 18.0, "surface_cell": {"a": 4.92, "b": 5.3, "gamma": 90.0}}}, "values": {"surface_energy_J_per_m2": null, "ionisation_energy_eV": null, "electron_affinity_eV": null}, "ground_state": {"method": "r²SCAN", "program": "dft", "energy_above_hull_meV_per_atom": 66, "magnetic_order": "antiferromagnetic"}, "notes_on_the_results": {"notes": ["The slab, or the cell that it's set against, may not have kept the crystal's state of spins and orbitals, since the slab has under a quarter of that cell's gap. So its figures are unreliable, and none is given as a value.", "The remaining notes are on the crystal's structure and ground state.", "Without a U, the gap in r²SCAN of a compound with moments on an open d shell can be several times too narrow."], "on_the_method": {"known_error": "None applies, since it gives no value."}}, "run_times": {"this_property": ["The learned potential PET-OMat, first guess at the structure, which DFT may not use (10 atoms): 7 s on 4 vCPUs (AMD EPYC).", "The learned potential PET-OMat, screening and relaxations of candidate slabs, 3 runs (at most 96 atoms): from 57 s (1 face) to 4.5 min (13 faces) on 16 vCPUs (AMD EPYC), summing to 7.0 min.", "r²SCAN relaxation in a fixed cell, 8 runs (spin-polarised, cell with vacuum): from 21 s (50 atoms, 25 k-points, 4 steps) to 19 min (120 atoms, 20 k-points, 10 steps) on 16 vCPUs, summing to 34 min.", "r²SCAN single point, 10 runs (spin-polarised): from 15 s (30 atoms, 36 k-points, cell with vacuum) to 10 min (120 atoms, 48 k-points, cell with vacuum) on 16 vCPUs, summing to 37 min.", "r²SCAN single point, 2 runs (spin-polarised): 76 s (10 atoms, 288 k-points) and 82 s (30 atoms, 16 k-points, cell with vacuum) on 4 vCPUs (Intel Xeon).", "r²SCAN single point with band energies, 2 runs (spin-polarised, cell with vacuum): 52 s (50 atoms, 36 k-points, bands at 14 k-points) and 13 min (120 atoms, 48 k-points, bands at 17 k-points) on 16 vCPUs (Intel Xeon).", "r²SCAN single point with band energies, 2 runs (10 atoms, bands at 1 k-point, spin-polarised): 21 s (108 k-points) and 25 s (6×6×6 k-mesh) on 4 vCPUs (Intel Xeon).", "HSE06 single point with band energies (10 atoms, 108 k-points, bands at 8 k-points, spin-polarised): 45 s on 16 vCPUs (Intel Xeon).", "HSE06 single point (80 atoms, 9 k-points, spin-polarised, cell with vacuum): 27 min on 32 vCPUs (Intel Xeon).", "HSE06 single point, 2 runs (30 atoms, spin-polarised, cell with vacuum): 6.0 min (16 k-points) and 11 min (20 k-points) on 16 vCPUs (Intel Xeon).", "Together these used 44 vCPU-hours.", "These runs were for 3 cuts of its faces together."]}}